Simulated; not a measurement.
{"formula": "PrZn2Al2", "space_group": "I4/mmm", "property": "Bader charges", "method": {"name": "r²SCAN, with Bader's analysis of the density", "program": "our DFT code", "known_error": "In our tests on ten compounds of lanthanides with 4f in the core, our DFT code's charge on the lanthanide was 0.03 to 0.08 e higher than VASP's, and no other element's differed by more."}, "notes": ["A Bader charge is not an oxidation state: in a salt it's usually smaller, and in an alloy it also counts how the atoms share the space.", "Our own script averages the atoms' charges, and gives any maximum of the density on a bond between two like atoms of a non-metal or metalloid to those atoms.", "Electrons between the atoms, as in an electride, count as an atom's unless the density has a maximum there.", "The remaining notes are on the crystal's structure and ground state.", "Pr is calculated as trivalent, with its 4f electrons held in the core, so their moment and levels are left out. Its PAW file is pslibrary's, regenerated with an added f projector that was set by agreement with VASP."], "structure": {"cell": {"a": 4.201, "c": 10.891}, "sites": [["Pr", "2a", 0, 0, 0], ["Zn", "4e", 0, 0, 0.3878], ["Al", "4d", 0, 0.5, 0.25]], "relaxed_in": "r²SCAN", "starting_structure": "a measured one from the Crystallography Open Database"}, "values": {"mean_charges_e": {"Pr": 1.42, "Zn": -1.37, "Al": 0.66}, "mean_basin_volumes_Å3": {"Pr": 21.7, "Zn": 22.6, "Al": 14.6}}, "ground_state": {"method": "r²SCAN", "program": "our DFT code", "energy_above_hull_meV_per_atom": 0, "magnetic_order_without_4f_moments": "none"}, "run_times": {"this_property": ["Our DFT code, r²SCAN single point with Bader charges (5 atoms, 864 k-points): 9 s on 4 vCPUs (AMD EPYC)."]}}